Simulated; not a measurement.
{"formula": "KAsO3", "space_group": "P-1", "property": "Bader charges", "method": {"name": "r²SCAN, with Bader's analysis of the density", "program": "our DFT code", "known_error": "In our tests on over 100 crystals, our DFT code's and VASP's mean charges of an element differed by 0.01 e in the median, and by about 0.3 e at most, in perchlorates, where our DFT code's match a calculation with all the electrons."}, "notes": ["A Bader charge is not an oxidation state: in a salt it's usually smaller, and in an alloy it also counts how the atoms share the space.", "Our own script averages the atoms' charges, and gives any maximum of the density on a bond between two like atoms of a non-metal or metalloid to those atoms.", "The remaining notes are on the crystal's structure and ground state.", "The gap in r²SCAN is typically 20 to 30% too narrow, by our tests."], "values": {"mean_charges_e": {"K": 0.89, "As": 2.76, "O": -1.22}, "mean_basin_volumes_Å3": {"K": 20.4, "As": 8.3, "O": 18.6}}, "structure": {"cell": {"a": 7.573, "b": 7.579, "c": 10.32, "alpha": 85.41, "beta": 68.82, "gamma": 73.01}, "sites": [["K", "2i", 0.09, 0.3974, 0.1609], ["K", "2i", 0.2453, 0.2618, 0.4985], ["K", "2i", 0.2704, 0.9496, 0.837], ["As", "2i", 0.1686, 0.8602, 0.206], ["As", "2i", 0.2697, 0.7632, 0.4765], ["As", "2i", 0.4749, 0.4795, 0.7984], ["O", "2i", -0.0012, 0.251, 0.7566], ["O", "2i", 0.1142, 0.6407, 0.5442], ["O", "2i", 0.1443, 0.0412, 0.1092], ["O", "2i", 0.1921, 0.9267, 0.3588], ["O", "2i", 0.2406, 0.5399, 0.8942], ["O", "2i", 0.3325, 0.8799, 0.5709], ["O", "2i", 0.4035, 0.365, 0.2374], ["O", "2i", 0.4099, 0.7136, 0.122], ["O", "2i", 0.5013, 0.3733, 0.6419]], "relaxed_in": "r²SCAN", "starting_structure": "a calculated one from the Materials Project"}, "ground_state": {"method": "r²SCAN", "program": "our DFT code", "energy_above_hull_meV_per_atom": 0, "magnetic_order": "none"}, "notes_on_the_results": {"notes": ["The basins leave out 4% of the cell, where the density is under 0.001 electrons per bohr³."]}, "run_times": {"this_property": ["Our DFT code, r²SCAN single point with Bader charges (30 atoms, 80 k-points): 37 s on 16 vCPUs (Intel Xeon)."]}}